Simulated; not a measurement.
{"formula": "WF5", "space_group": "C2/c", "property": "magnetic ground state among collinear orders", "method": {"name": "r²SCAN+U+rVV10 (U = 3 eV on W)", "program": "dft", "known_error": "On oxides and halides with a U in our tests, it told rightly whether a magnet has a net moment or is an antiferromagnet in 158 of 184, missed measured ordered moments by 0.3 μB on average, and gave an order to 10 of 11 that really have none. Its competing phases and elements may have used one too. Put on one zero, their energies agreed within 0.13 meV per atom in nine of ten, but about one magnetic run in fifty ended in another state."}, "notes": ["The moments are spins alone, and a site's is that within a sphere whose radius is about 0.4 of its atom's shortest bond. That holds only a third to three quarters of a 4d or 5d ion's spin.", "The values with spin–orbit coupling rest on a further run, with no atom moved and the spins started along c. All the others leave it out.", "The magnetic orders were compared without spin–orbit coupling, which is strong on W, and can change which is lowest.", "A U can give moments to a compound with one d electron that really has none, as it does the metal SrVO₃, and VO₂, whose ions really pair."], "caution": "Some of these results are doubtful; see the notes after them.", "values": {"magnetic_order": "ferromagnetic", "kind_of_order_is_decided_in_this_method": false, "net_moment_μB_per_formula_unit": 1.0, "magnetisation_T": 0.14, "site_moments_μB": {"W": 0.42}, "with_spin_orbit": {"sizes_of_spin_moments_μB": {"W": 0.41}, "net_spin_moment_μB_per_formula_unit": 0.97}, "without_it_on_the_same_k_points": {"sizes_of_spin_moments_μB": {"W": 0.42}, "net_spin_moment_μB_per_formula_unit": 1.0}, "list_of_orders": [{"order": "parallel spins", "energy_meV_per_magnetic_atom": 0}, {"order": "spins opposed in none of the W–W pairs at 3.79 Å, none at 5.06 Å and 1/3 at 5.23 Å", "energy_meV_per_magnetic_atom": 0.0}, {"order": "spins opposed in none of the W–W pairs at 3.79 Å, none at 5.06 Å and 2/3 at 5.23 Å", "energy_meV_per_magnetic_atom": 0.0}, {"order": "spins opposed in none of the W–W pairs at 3.79 Å, all at 5.06 Å and 2/3 at 5.23 Å", "energy_meV_per_magnetic_atom": 0.1}, {"order": "spins opposed in all of the W–W pairs at 3.79 Å, all at 5.06 Å and none at 5.23 Å", "energy_meV_per_magnetic_atom": 2.5}]}, "structure": {"cell": {"a": 5.239, "b": 9.047, "c": 7.238, "beta": 107.24}, "sites": [["W", "4c", 0.25, 0.25, 0], ["F", "4e", 0, 0.6734, 0.25], ["F", "8f", 0.0372, 0.1548, 0.4503], ["F", "8f", 0.178, 0.4076, 0.1415]], "relaxed_in": "r²SCAN+U+rVV10 (U = 3 eV on W)", "starting_structure": "a calculated one from the Materials Project"}, "ground_state": {"method": "r²SCAN+U+rVV10", "program": "dft", "energy_above_hull_meV_per_atom": 66}, "notes_on_the_results": {"notes": ["By their coarse meshes of k-points, the list's energies can be several meV off.", "The crystal's relaxation began in space group P2_1/c with 24 atoms in the primitive cell, and ended within 0.03 Å of the higher symmetry of space group C2/c.", "Another structure of this formula, one built by analogy with a form of MoF₅, in space group C2/m, lies 62 meV per atom below the crystal.", "The magnetic order is undecided, since the lowest states are too close to rank with confidence. One of them has opposed spins and no net moment, and the values are for another.", "This is the lowest state found from 22 collinear starts. The list's distances and energies, per W, are from rougher runs with fewer k-points, on the structure relaxed from parallel spins. With the two compared states relaxed and with the full k-points, the best other state lies within 0.1 meV per W of it. An order that turns over less often, as with two layers up and two down, lies closer to parallel spins, at 0.0 meV per W with the full k-points, but isn't counted as the best other state. In the rougher runs, an opposed order at +2.6 meV per W has a gap in r²SCAN+U+rVV10 that is 0.26 eV wider than parallel spins'. The list leaves out further states, from +1.1 up.", "The electrons with a U may settle in several states, and this is the lowest that a search found in this cell.", "The gap in r²SCAN+U+rVV10 may be too narrow, but a U on Mo or W can also open a gap in a crystal that is really a metal."]}}